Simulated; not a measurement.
{"formula": "VGe", "space_group": "P2_13", "property": "magnetic ground state among collinear orders", "method": {"name": "r²SCAN", "program": "dft", "known_error": "On metals of V to Ni other than oxides and halides in our tests, it told rightly whether a magnet has a net moment or is an antiferromagnet in 82 of 96, made strong magnets' net moments 14% too large on average, and gave moments to 13 of 22 that have no magnetic order. Its competing phases and elements may have used one too. Put on one zero, their energies agreed within 0.13 meV per atom in nine of ten, but about one magnetic run in fifty ended in another state."}, "structure": {"cell": {"a": 4.842}, "sites": [["V", "4a", 0.1122, 0.1122, 0.1122], ["Ge", "4a", 0.4039, 0.4039, 0.4039]], "relaxed_in": "r²SCAN", "starting_structure": "a calculated one from the Alexandria database"}, "values": {"magnetic_order": "none", "kind_of_order_is_decided_in_this_method": true, "net_moment_μB_per_formula_unit": 0.0}, "ground_state": {"method": "r²SCAN", "program": "dft", "energy_above_hull_meV_per_atom": 75}, "notes_on_the_results": {"notes": ["No lower state came from starting with parallel or opposed spins."]}}